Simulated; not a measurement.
{"formula": "SrCa2InN", "space_group": "P4/mmm", "property": "plasma frequency and Fermi velocity", "method": {"name": "r²SCAN+rVV10", "program": "The DFT code and BoltzTraP2 26.3.1", "known_error": "In our tests on 28 metals, its plasma frequencies missed the measured ones by 13% in the median and were mostly too high, most of all in the magnets Fe and FeSn, at 1.7 and 2.6 times the measured."}, "notes": ["BoltzTraP2 interpolated the bands from 150 irreducible k-points. The sums over the Fermi surface are at 300 K, without spin–orbit coupling, averaged over magnetic domains. The plasma frequency is Drude's, unscreened. All electrons are taken to have one mean free path λ, which isn't calculated. Correlations that make electrons heavier are left out.", "These are the figures of the magnetic order that is given, and can change much with that order."], "caution": "The crystal's structure or ground state is in some doubt; see the notes after the results.", "structure": {"cell": {"a": 4.891, "c": 5.323}, "sites": [["Sr", "1a", 0, 0, 0], ["Ca", "2e", 0, 0.5, 0.5], ["In", "1c", 0.5, 0.5, 0], ["N", "1b", 0, 0, 0.5]], "relaxed_in": "r²SCAN+rVV10", "starting_structure": "a calculated one from the Alexandria database"}, "values": {"plasma_frequency_eV": 2.44, "rms_fermi_velocity_1e5_m_per_s": 3.67, "resistivity_times_mean_free_path_1e-16_ohm_m2": 31.9, "lowest_plasma_frequency_eV": 2.43, "highest_plasma_frequency_eV": 2.45, "resistivity_times_mean_free_path_along_best_axis_1e-16_ohm_m2": 31.4, "resistivity_times_mean_free_path_along_worst_axis_1e-16_ohm_m2": 32.9}, "ground_state": {"method": "r²SCAN+rVV10", "program": "dft", "energy_above_hull_meV_per_atom": 64, "magnetic_order": "antiferromagnetic"}, "notes_on_the_results": {"notes": ["The plasma frequency is 2.45 eV in the ab plane and 2.43 along c, with a root mean square of 2.44. On their own k-mesh, these sums have 0.43 states per eV and atom at the Fermi level.", "The resistivity times λ is 31.4 × 10⁻¹⁶ Ω m² in the ab plane and 32.9 along c, with a harmonic mean of 31.9.", "The remaining notes are on the crystal's structure and ground state.", "Only some starts reach its moments, and DFT often gives such a metal moments that the real one lacks, so this one's may not be real."]}, "run_times": {"this_property": ["r²SCAN+rVV10 single point with band energies, 3 runs (10 atoms, 392 k-points, spin-polarised): from 23 s (bands at 150 k-points) to 34 s (bands at 320 k-points) on 16 vCPUs (AMD EPYC), summing to 83 s.", "BoltzTraP2, band interpolation and Boltzmann transport, 2 runs (10 atoms, 10 bands): 4 s (64 irreducible k-points) and 5 s (150 irreducible k-points) on 4 vCPUs (AMD EPYC).", "Together these used 23 vCPU-minutes."]}}